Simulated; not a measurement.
{"title": "A matched pair for the selective deposition of Mo: MoO₂Cl₂, with no inhibitor, on TaN(100) and on HfO₂", "precursor": "MoO₂Cl₂ [dichlorodioxomolybdenum]", "co-reactant": "H₂ [hydrogen]", "series": ["Selective deposition: MoO₂Cl₂ [dichlorodioxomolybdenum], with no inhibitor, on two surfaces. The first is each member in turn, and the second is amorphous HfO₂ with 6.7 OH per nm²"], "method": "Plane-wave PAW DFT, on periodic slabs. Learned potentials quenched any glass and proposed the poses and paths, and r²SCAN+rVV10 refined the lowest, so it gives the structures, bond lengths and charges. The other functionals' energies are single points on those structures, with hybrids only where the slab has a gap. A lower pose or path may exist, and only a few sorts of first reaction were searched.", "known_errors": "Such calculations failed our test of whether they predict a measured selectivity. A kinetic rule, which we fixed beforehand, turned their energies into a call of growth on one surface, on the other, or with no selectivity. It was right for 22 of 50 published cases (44%), where always saying “no selectivity” is right for 25. Of the 25 selective cases it got 6 and had 3 backwards, and it called 9 of the other 25 selective. Where all the functionals agreed it was right for 19 of 38. On 24 further cases it got 11, as does that same guess. This tests the slabs, the energies and that rule together, and says nothing of any one energy's accuracy. The simpler comparisons of rates that are given here weren't tested themselves, and neither they nor the methods' agreement should be read as a forecast of whether or where a film grows. Each surface is one small, ideal patch, which is taken to stay as it is. A rate is that of the most reactive site that was found, however scarce, so a face with few such sites can seem as reactive as one with many. Steps, grain boundaries, dirt, later reactions, the precursor's decomposition in the gas and the growth of nuclei are left out, so a ratio of first steps' rates isn't a film's selectivity. This method's transition states missed our check against measurements: r²SCAN+rVV10 put 18 of 19, mostly of small molecules on silicon and metals, lower against the gas than experiments do, and was off by 0.38 eV on average (76% of their mean size, or 3.7 decades in a rate at 250 °C), and rev-vdW-DF2 by 0.30 eV (59%). A second check judged r²SCAN+rVV10's mean errors by pass marks that we fixed beforehand. Its measurements are mostly of small molecules, and its desorptions mostly of weakly bound ones, near 200 K. The 55 free-energy barriers to desorption from metals were 22% off, mostly too high, which passes, but is no better than guessing one value for all (rev-vdW-DF2 was 30% off, mostly too low, and misses). Without Au and Ag r²SCAN+rVV10's error is 32%, which would miss. The 31 on bare oxides and graphite were 18% off, which passes (rev-vdW-DF2 was 29% off, and misses). The 20 prefactors of desorption were 1.5 decades off, mostly too high, which only just passes, but is no better than guessing one value for all. The 16 free-energy barriers to a first reaction on metals were 26% off, mostly too low, which misses (rev-vdW-DF2 was 26% off, mostly too low, and misses). The 14 free-energy barriers to a layer's decomposition on metals were 51% off, mostly too high, which misses, and is no better than guessing one value for all (rev-vdW-DF2 was 50% off, and misses). The worst was four times too high, in a perfect layer that left its fragments no free site, and 3 more layers gave no value. The 10 chances that a precursor reacts at a collision were 4.2 decades off, too high in 8, which misses, and is no better than guessing one value for all (rev-vdW-DF2 was 4.0 decades off, too high in 8, and misses). About half of those references are our estimates from the dose that saturates a face, whereas the calculation is for its best site. The 12 chances that H₂ or CH₄ reacts at a collision with a metal were 1.6 decades off, too high in 12, which passes (rev-vdW-DF2 was 1.0 decades off, too high in 10, and passes). The 43 full layers' densities were 27% off, which misses. On metals the outcome was right for 42 of 43 molecules that react on heating, and 18 of 27 that leave whole, which misses. Another 5 of its slowest cases hadn't ended. No rate was checked for a precursor of Mo, Ru or Hf, on a native oxide, or for any precursor on a layer. The TaN(100) slab isn't in its lowest form. The values here count from the slab as it was prepared, unless they say otherwise. We didn't test whether a state has taken a lower form. Our TaN(100) has only three planes, which may be too few. ", "definitions": "Energies are electronic ones, in eV, with no zero-point term. A binding energy, a top and a reaction energy count from the surface and the molecule apart, and are negative where they lie lower. A reaction's top is its highest saddle, or what stands in for one, and its products may lie higher still. Its barrier is that top above the whole molecule's bound state, as it's given. No barrier was searched between that state and the gas or a path's start, so the desorption barrier is taken as the binding's size. A reaction's values are those of the site where its path was followed, and its product may lie lower at another. A table of the fastest reaction's rates takes each method's own fastest at each temperature. A star marks what is bound to the surface, and ·H a molecule or ligand that has taken up a hydrogen.", "rates": {"about": "Rates are by transition-state theory, from each named method's energies on r²SCAN+rVV10's structures, with a value for each temperature. The spread is the range of the methods' logarithms. rev-vdW-DF2 and optB88-vdW are close kin, so their agreement shows little. Gases are ideal, with their translation, rigid rotation, symmetry number and spin. Calculated vibrations are r²SCAN+rVV10's harmonic ones, of the whole molecule and of the surface's light atoms that it engages. A small imaginary one counts as real, and any under 50 cm⁻¹ is raised to that. Estimated vibrations come from a rule of ours, which turns a gas's rigid motions into soft vibrations and is fitted to calculated ones, so their prefactors are only typical ones. On 919 calculated states, most of them outside that fit, it misses the free energy's thermal part by 12% on average (about 13-fold in a rate at 280 °C), and by far more with bulky ligands, so it's shifted to match a like calculated state where there is one. Where H₂ meets a precursor's fragment, the estimate for a top or an added product is instead the median of the like calculated ones, which misses those by 7% on average. Every site is taken to cover 0.2 nm², to match the calculated one, to ignore its neighbours and to trap each molecule that strikes it while it's empty. Desorption follows from that by detailed balance. “At once” marks a constant over kT/h, about 10¹³ s⁻¹, where this theory fails and no spread is given. A reaction's rate is how fast an unreacted site is converted for good, if that were its only reaction. A product can fall back until its by-product leaves, or until a further step uses it up, which is assumed to take a second. Only the time that a site spends unreacted is counted, so a rate can exceed that step's. An H atom that splits off an arriving molecule on a metal is assumed not to return. The rate includes the wait for a molecule, so it can't exceed the collisions, and methods that all reach that limit may still differ on the barrier. Tunnelling, other conformers and a weakly bound molecule's free gliding are left out, so the spread isn't the whole error. These are single steps on an ideal face, and not rates of growth.", "celsius": [250, 400, 550], "pressures_Pa": {"precursor": 10, "co-reactant": 100}}, "surfaces": {"TaN(100)": {"is": "bare cubic TaN(100), distorted", "note": "Real cubic TaN has vacancies. This perfect, thin slab distorts, which lifts one top N in four and lowers the energy by about 0.17 eV for each top Ta. That pattern is this cell's, not a measured one, and an adsorbate can change it.", "work_function_eV": {"r²SCAN+rVV10": 3.34}}, "HfO₂": {"is": "amorphous HfO₂ with 6.7 OH per nm²", "note": "This is one patch of 1.2 nm² of one glass, whose sites differ from each other and from other patches'.", "slab's_band_edges_from_the_vacuum_eV": {"r²SCAN+rVV10": {"highest_filled": -5.69, "lowest_empty": -1.4}, "HSE06-D3(BJ)": {"highest_filled": -6.39, "lowest_empty": -1.07}}}}, "precursor_on_the_clean_surfaces": {"HfO₂": {"cell": "1.19 nm², 105 atoms before the gas, 1×1 k-points and 540 eV", "doubts": ["Some of these results are doubtful; see the notes after them."], "whole_molecule": {"held_by": "2 bonds between its Mo and the face's O, 1 bond between its O and the face's Hf, 1 hydrogen bond between its Cl and the face's H and 1 hydrogen bond between its O and the face's H", "shortest_distances_Å": {"its Mo to the face's O": 2.07, "its O to the face's Hf": 2.21, "its Cl to the face's H": 2.14}, "its_most_stretched_bond": "Mo–Cl, by 9%", "bader_charge_of_the_bound_molecule_e": -0.22, "binding_energy_eV": {"r²SCAN+rVV10": -1.92, "rev-vdW-DF2": -1.5, "optB88-vdW": -1.7, "HSE06-D3(BJ)": -1.88, "ωB97M-V": -1.86, "spread": "0.42 eV (22%)"}, "vibrations": "calculated", "desorption": {"log10_prefactor_per_second_at_400_C": 18.1, "log10_rate_constant_per_second": {"r²SCAN+rVV10": [0.8, 4.7, 7.1], "rev-vdW-DF2": [4.8, 7.8, 9.7], "optB88-vdW": [3.0, 6.4, 8.5], "HSE06-D3(BJ)": [1.3, 5.0, 7.4], "ωB97M-V": [1.4, 5.1, 7.5], "spread": [4.0, 3.1, 2.6]}}}, "fastest_reaction_by_r²SCAN+rVV10_at_400_C": {"equation": "O–H* + MoO₂Cl₂ → O–MoO₂Cl* + HCl", "doubts": ["Some of these results are doubtful; see the notes after them."], "sort": "exchange of its Cl with the face's O–H", "lengths_at_its_top_Å": {"O–H, parting": 1.37, "H–Cl, forming": 1.44, "Mo–O, forming": 1.89}, "barrier_eV": {"r²SCAN+rVV10": 0.59, "rev-vdW-DF2": 0.48, "optB88-vdW": 0.54, "HSE06-D3(BJ)": 0.46, "ωB97M-V": 0.71, "spread": "0.25 eV (42%)"}, "reaction_energy_with_the_by_product_in_the_gas_eV": {"r²SCAN+rVV10": -1.02, "rev-vdW-DF2": -0.77, "optB88-vdW": -0.89, "HSE06-D3(BJ)": -1.1, "ωB97M-V": -1.01, "spread": "0.33 eV (32%)"}, "the_same_with_the_product_settled_to_a_lower_form_which_the_rates_do_not_use_eV": {"r²SCAN+rVV10": -1.22, "rev-vdW-DF2": -0.93, "optB88-vdW": -1.05, "HSE06-D3(BJ)": -1.31, "ωB97M-V": -1.21, "spread": "0.38 eV (31%)"}, "desorption_barrier_of_the_by_product_eV": {"r²SCAN+rVV10": 0.36, "rev-vdW-DF2": 0.33, "optB88-vdW": 0.36, "HSE06-D3(BJ)": 0.38, "ωB97M-V": 0.28, "spread": "0.10 eV (28%)"}, "vibrations": "calculated", "log10_prefactor_per_second_at_400_C": 12.4, "notes_on_the_results": {"doubts": ["An approximate top stands in for its transition state, so its rate is rough.", "Its top is a saddle that a separate search of ours found, and wasn't converged again here."]}}, "other_reactions": [{"equation": "MoO₂Cl₂ → MoO₂Cl* + Cl*", "doubts": ["Some of these results are doubtful; see the notes after them."], "notes_on_the_results": {"doubts": ["At 400 °C its product mostly falls back.", "One of its bonds parts where no saddle was located, so its saddle is that of another stage.", "Its saddle is very loose, or another motion's."]}}, {"equation": "O–H* + MoO₂Cl₂ → O–MoOCl₂(OH)*", "doubts": ["Some of these results are doubtful; see the notes after them."], "notes_on_the_results": {"doubts": ["At 400 °C its product mostly falls back.", "Its reaction energy is that of a lower form of the product, to which no way was calculated."]}}], "notes_on_the_results": {"doubts": ["D3's coefficients for Mo switch near these structures, by a step of about 0.09 eV for each such atom, so HSE06-D3(BJ)'s values are less sure."]}}}, "co_reactant_on_the_clean_surface": {"TaN(100)": {"cell": "1.54 nm², 96 atoms before the gas, 3×3 k-points and 510 eV", "doubts": ["Some of these results are doubtful; see the notes after them."], "whole_molecule": {"held_by": "no bond or hydrogen bond, going by distances", "shortest_distances_Å": {"its H to the face's Ta": 2.24}, "bader_charge_of_the_bound_molecule_e": 0.0, "binding_energy_eV": {"r²SCAN+rVV10": -0.19, "rev-vdW-DF2": -0.08, "optB88-vdW": -0.08, "spread": "0.11 eV (58%)"}, "vibrations": "calculated", "desorption": {"log10_rate_constant_per_second": {"r²SCAN+rVV10": ["at once", "at once", "at once"], "rev-vdW-DF2": ["at once", "at once", "at once"], "optB88-vdW": ["at once", "at once", "at once"]}}}, "fastest_reaction_by_r²SCAN+rVV10_at_400_C": {"equation": "H₂ → H* + H*, on the face's metal atoms", "doubts": ["Some of these results are doubtful; see the notes after them."], "sort": "scission of its H–H bond on the face's metal atoms", "lengths_at_its_top_Å": {"H–H, parting": 1.07}, "bader_charge_of_the_gas's_atoms_at_its_end_e": -0.92, "barrier_eV": {"r²SCAN+rVV10": 0.33, "rev-vdW-DF2": 0.38, "optB88-vdW": 0.4, "spread": "0.07 eV (21%)"}, "top_eV": {"r²SCAN+rVV10": 0.13, "rev-vdW-DF2": 0.3, "optB88-vdW": 0.32, "spread": "0.19 eV (146%)"}, "reaction_energy_eV": {"r²SCAN+rVV10": -1.17, "rev-vdW-DF2": -0.83, "optB88-vdW": -0.94, "spread": "0.34 eV (29%)"}, "vibrations": "calculated", "log10_prefactor_per_second_at_400_C": 12.2, "notes_on_the_results": {"doubts": ["By r²SCAN+rVV10 at 400 °C its H could return within a second, so its rate holds only if that H is carried off."]}}, "log10_rate_of_the_fastest_reaction_per_site_per_second": {"r²SCAN+rVV10": [2.7, 2.9, 3.1], "rev-vdW-DF2": [1.1, 1.7, 2.1], "optB88-vdW": [0.9, 1.6, 2.0], "spread": [1.8, 1.3, 1.1]}, "other_reactions": [{"equation": "H₂ → H* + H*, with one H going to the face's N", "r²SCAN+rVV10": {"top_eV": 0.4, "reaction_energy_eV": -0.54}, "notes_on_the_results": {"doubts": ["At 400 °C its product mostly falls back."]}}], "notes_on_the_results": {"doubts": ["The single point of the bound molecule has a force of 0.13 eV/Å, where the run that made its structure had 0.02. That run had no spin, and the single point has moments."]}}}, "co_reactant_on_what_the_precursor_leaves_at_250_C": {"HfO₂": {"the_fragment": "It's the product of O–H* + MoO₂Cl₂ → O–MoO₂Cl* + HCl. The fragment is taken as given. By r²SCAN+rVV10 at 250 °C and 10 Pa it forms at 10^4.2 s⁻¹ for each site. That first reaction has doubts of its own. An atom that is called the face's may be the fragment's.", "cell": "1.19 nm², 108 atoms before the gas, 1×1 k-points and 540 eV", "doubts": ["Some of these results are doubtful; see the notes after them."], "whole_molecule": {"held_by": "no bond or hydrogen bond, going by distances", "shortest_distances_Å": {"its H to the face's Hf": 3.26}, "bader_charge_of_the_bound_molecule_e": 0.0, "binding_energy_eV": {"r²SCAN+rVV10": -0.11, "rev-vdW-DF2": -0.09, "optB88-vdW": -0.12, "HSE06-D3(BJ)": -0.13, "ωB97M-V": -0.13, "spread": "0.04 eV (36%)"}, "vibrations": "calculated", "desorption": {"log10_prefactor_per_second_at_400_C": 12.9, "log10_rate_constant_per_second": {"r²SCAN+rVV10": [12.9, 12.9, 12.9], "rev-vdW-DF2": ["at once", 13.1, 13.0], "optB88-vdW": [12.8, 12.9, 12.8], "HSE06-D3(BJ)": [12.7, 12.8, 12.8], "ωB97M-V": [12.7, 12.8, 12.8], "spread": [null, 0.3, 0.2]}}}, "fastest_reaction_by_r²SCAN+rVV10_at_400_C": {"equation": "MoO₂Cl* + H₂ → MoHO₂* + HCl", "sort": "transfer of its hydrogen to the fragment's Cl", "lengths_at_its_top_Å": {"H–H, parting": 0.98, "H–Cl, forming": 1.57, "Mo–H, forming": 1.86}, "barrier_eV": {"r²SCAN+rVV10": 1.25, "rev-vdW-DF2": 1.19, "optB88-vdW": 1.25, "HSE06-D3(BJ)": 1.26, "ωB97M-V": 1.45, "spread": "0.26 eV (21%)"}, "top_eV": {"r²SCAN+rVV10": 1.14, "rev-vdW-DF2": 1.1, "optB88-vdW": 1.13, "HSE06-D3(BJ)": 1.13, "ωB97M-V": 1.32, "spread": "0.22 eV (19%)"}, "reaction_energy_with_the_by_product_in_the_gas_eV": {"r²SCAN+rVV10": 1.45, "rev-vdW-DF2": 1.33, "optB88-vdW": 1.4, "HSE06-D3(BJ)": 1.32, "ωB97M-V": 1.21, "spread": "0.24 eV (17%)"}, "desorption_barrier_of_the_by_product_eV": {"r²SCAN+rVV10": 0.41, "rev-vdW-DF2": 0.37, "optB88-vdW": 0.4, "HSE06-D3(BJ)": 0.39, "ωB97M-V": 0.15, "spread": "0.26 eV (63%)"}, "vibrations": "calculated", "log10_prefactor_per_second_at_400_C": 10.5}, "log10_rate_of_the_fastest_reaction_per_site_per_second": {"r²SCAN+rVV10": [-7.9, -5.2, -3.6], "rev-vdW-DF2": [-7.3, -4.9, -3.4], "optB88-vdW": [-7.6, -5.1, -3.5], "HSE06-D3(BJ)": [-7.6, -5.1, -3.5], "ωB97M-V": [-9.5, -6.6, -4.7], "spread": [2.2, 1.7, 1.3]}, "other_reactions": [{"equation": "MoO₂Cl* + H₂ → MoHOCl(OH)*", "r²SCAN+rVV10": {"top_eV": 1.35, "reaction_energy_eV": 0.51}, "notes_on_the_results": {"doubts": ["At 400 °C its product mostly falls back."]}}], "notes_on_the_results": {"doubts": ["D3's coefficients for Mo switch near these structures, by a step of about 0.09 eV for each such atom, so HSE06-D3(BJ)'s values are less sure."]}}}, "comparison": {"about": "These are calculated steps on ideal slabs, and no forecast of whether or where a film grows, even where the methods agree. A rule that we built on such steps called 22 of 50 published cases of selective deposition rightly (44%), where always saying “no selectivity” gets 25. What follows comes from the same states as the rates above. The precursor's uptake is how often an empty site gains it for at least a second. Where the bound molecule stays that long, every collision is assumed to count, less any that a calculated saddle before that state turns back. Otherwise it's the collisions times the chance of its likeliest reaction that leaves its central atom there. It has a range where a product can fall back or carry that atom off, or where the whole molecule, if it ignored its neighbours, would fill most sites but leaves within a second, as the further step that uses that state up takes a second or no time. Where r²SCAN+rVV10 has a by-product leave within that second, its calculated exit is the further step, and gives no range.", "log10_of_the_precursor's_uptake_on_TaN(100)_over_that_on_HfO₂": {"r²SCAN+rVV10": [0.0, 0.0, 0.0], "rev-vdW-DF2": [0.0, 0.0, 0.1], "optB88-vdW": [0.0, 0.0, 0.0], "spread": [0.0, 0.0, 0.1]}, "at_400_C": "By r²SCAN+rVV10, on TaN(100) the precursor binds by 6.8 eV and stays, and is assumed to be taken up at every collision, which is an upper limit, as any barrier on its way in is left out. On HfO₂ the precursor is taken up by reacting (O–H* + MoO₂Cl₂ → O–MoO₂Cl* + HCl), at very roughly 10^4 s⁻¹. On HfO₂ the top is approximate, so the rate is rough. Its calculated uptake is within tenfold on the two by all 3 methods. It's over 1 s⁻¹ on both by all 3 methods."}}